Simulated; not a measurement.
{"subject": "a clean grain boundary", "material": "Hf (hcp)", "boundary": "(10-14)[1-210] symmetric tilt boundary", "method": "Plane-wave PAW DFT in our DFT code, at 0 K, without vibrations or spin–orbit coupling. The cell is a periodic bicrystal of 48 atoms, with two equivalent boundaries about 14 Å apart. r²SCAN relaxed its atoms (to 0.01 eV/Å, from a shaken start in place of the program's test for saddles) and its third vector, with the other two held at r²SCAN's bulk lattice. The boundary's energy is the bicrystal's excess over the perfect crystal, on the same k-points in the plane. The work of separation is the energy to part one boundary into two faces in the same repeat, so it has no plastic work and no larger reconstruction. The faces are as the cut leaves them, and may keep part of the boundary. r²SCAN relaxed the faces on a coarser mesh, and their energy is on the bicrystal's. The values in PBEsol and RPBE are single points on r²SCAN's structures, scaled evenly to each method's own bulk volume. The bicrystal's mesh has 84 k-points, a Gaussian smearing of 0.15 eV is extrapolated to none, and the smooth cutoff's middle is 450 eV in r²SCAN, 450 eV in PBEsol and 450 eV in RPBE. The search for lower electronic states was on for these energies.", "search": "Potentials only proposed the structures. 2,733 trials, many with annealing, varied the grains' slide and the boundary's number of atoms, in repeats of up to 2 coincidence cells. Most ran on the learned potential NEP89, and the learned potential PET-MAD ranked the best. The first two searches, which were independent, ended on the same energy. r²SCAN relaxed 5 candidates, and this is the lowest that ended soundly, or the simplest within 0.003 J/m² plus 0.7% of it. The cut is the weakest that the potential found among 24 flat and wavy ones, with the two weakest compared in r²SCAN.", "lab_check": "This sort missed its lab check, of clean boundaries in metals. The median of three of our higher-energy boundaries stood for a polycrystal. The energies were measured hot, and ours are at 0 K. Works of separation are unchecked.", "our_tests": "These are of samples from all our crystals. Of 62 boundaries searched again, about three times as long and from other seeds, 4 fell by 3 to 5% in energy and no other by over 1%. In 30, grains 1.7 times as thick changed the energy by 1.3% on average (at most 6.5%), and the excess volume by 0.03 Å (10% of its mean). Relaxing 13 again, with no symmetry and the program's own tolerances and test for saddles, left 12 within 0.5%, while one grain of the other transformed. On six, VASP's r²SCAN was within 3% of our DFT code's in the work of separation, and in the energy within 4%, or 0.003 J/m² for a twin of 0.02.", "doubts": ["Some of these results are doubtful; see the notes after them."], "geometry": {"relation": "The upper grain is the lower one turned by 180° about the boundary's normal.", "disorientation_deg": 49, "lower_grain's_directions": {"x": "[1-210]", "y": "[20-2-1]"}, "r²SCAN_lattice_constants_A": [3.198, 3.198, 5.047], "in_series": ["symmetric tilt about [1-210], at 49° (the tilt angle, which is 0° on (0001))", "twins by 180° about the boundary's normal"]}, "boundary_energy_J_m2": {"r²SCAN": 0.87, "PBEsol": 0.808, "RPBE": 0.775}, "work_of_separation_J_m2": {"r²SCAN": 3.29, "PBEsol": 3.34, "RPBE": 2.75}, "agreement": "The methods agree on the sign of the boundary's energy, and span 11% of r²SCAN's value. The methods agree on the sign of the work of separation, and span 18% of r²SCAN's value.", "r²SCAN_plain_faces": {"about": "r²SCAN relaxed the perfect crystal's slab, 14 Å thick or more and in its smallest repeat, at the flat cut on this plane that the potential found weakest. Where the grains' planes differ, it's the mean of their two slabs. The work to those faces is the work of that cleaving less the boundary's energy.", "work_of_cleaving_the_perfect_crystal_J_m2": 4.14, "work_of_separation_to_those_faces_J_m2": 3.27}, "r²SCAN_form": {"about": "A bond joins atoms within 3.84 Å. An atom is disturbed if its nearest shells, of twelve or more atoms, lie, as a root mean square, over a tenth of the shortest bond from their places in either grain. A hole's radius is the distance from its middle to the nearest nucleus. Counts are for one boundary.", "excess_volume_A3_per_A2": 0.14, "repeat_in_coincidence_cells": 1, "repeat's_area_A2": 38.9, "the_boundary's_plane_is": "no mirror or glide plane", "disturbed_atoms_per_nm2": 25.7, "net_bonds_missing_per_nm2": 2.6, "bonds_cut_in_separation_per_nm2": 38.5, "shortest_distances_A": {"bicrystal": {"Hf–Hf": 2.79}, "bulk": {"Hf–Hf": 3.13}}, "roomiest_hole's_radius_A": {"bicrystal": 2.47, "bulk": 2.24}}, "r²SCAN_sites": {"about": "The 12 most disturbed of the boundary's unlike sites, and then the bulk's.", "columns": ["element", "height_over_the_boundary_A", "in_each_repeat", "bonds", "shortest_bond_A", "mean_bond_A", "voronoi_volume_A3"], "rows": [["Hf", -0.23, 1, 11, 2.84, 3.09, 21.3], ["Hf", 1.75, 1, 12, 3.07, 3.16, 22.2], ["Hf", 1.46, 1, 12, 3.1, 3.21, 23.7], ["Hf", -0.02, 1, 11, 2.97, 3.13, 22.6], ["Hf", 0.29, 1, 13, 3.14, 3.3, 24.3], ["Hf", 3.0, 1, 11, 3.04, 3.15, 23.3], ["Hf", -2.58, 1, 11, 2.79, 3.05, 20.5], ["Hf", -2.92, 1, 13, 3.07, 3.31, 24.7], ["Hf", -1.51, 1, 12, 3.05, 3.2, 23.1], ["Hf", -1.21, 1, 12, 3.06, 3.14, 22.0], ["Hf", -5.24, 1, 12, 2.79, 3.18, 22.5], ["Hf", -2.96, 1, 12, 2.97, 3.17, 22.4], ["Hf", "bulk", null, 12, 3.13, 3.16, 22.4]]}, "r²SCAN_other_forms": [{"repeat_in_coincidence_cells": 1, "boundary_energy_J_m2": 0.884, "excess_volume_A3_per_A2": 0.08}, {"repeat_in_coincidence_cells": 1, "boundary_energy_J_m2": 0.888, "excess_volume_A3_per_A2": 0.14}], "r²SCAN_structure": {"about": "The relaxed bicrystal, in Cartesian Å. One boundary lies at z = 13.92, and the other at about 0.", "cell": [[3.198, 0.0, 0.0], [0.0, 12.175, 0.0], [0.0, 0.0, 27.834]], "atoms": ["Hf 0.80 4.74 0.29", "Hf 0.80 0.04 1.46", "Hf 2.40 7.04 1.75", "Hf 2.40 2.76 2.53", "Hf 0.80 9.53 3.00", "Hf 0.80 5.19 3.64", "Hf 2.40 12.13 4.11", "Hf 2.40 7.72 4.85", "Hf 0.80 2.53 5.17", "Hf 0.80 10.20 6.04", "Hf 2.40 5.02 6.41", "Hf 2.40 0.61 7.02", "Hf 0.80 7.47 7.62", "Hf 0.80 3.16 8.27", "Hf 2.40 9.90 8.67", "Hf 2.40 5.65 9.55", "Hf 0.80 0.44 9.58", "Hf 2.40 2.84 10.95", "Hf 0.80 8.05 11.00", "Hf 2.40 10.73 11.34", "Hf 0.80 5.32 12.41", "Hf 0.80 0.81 12.70", "Hf 0.80 10.09 13.68", "Hf 2.40 3.19 13.90", "Hf 2.40 7.44 14.21", "Hf 2.40 12.13 15.38", "Hf 0.80 5.13 15.66", "Hf 0.80 9.42 16.45", "Hf 2.40 2.65 16.91", "Hf 2.40 6.98 17.56", "Hf 0.80 0.04 18.03", "Hf 0.80 4.46 18.76", "Hf 2.40 9.64 19.08", "Hf 2.40 1.97 19.96", "Hf 0.80 7.16 20.33", "Hf 0.80 11.57 20.94", "Hf 2.40 4.71 21.54", "Hf 2.40 9.01 22.19", "Hf 0.80 2.28 22.59", "Hf 0.80 6.52 23.47", "Hf 2.40 11.73 23.50", "Hf 0.80 9.34 24.87", "Hf 2.40 4.13 24.91", "Hf 0.80 1.44 25.25", "Hf 2.40 6.85 26.32", "Hf 2.40 11.37 26.62", "Hf 2.40 2.09 27.60", "Hf 0.80 8.98 27.81"]}, "notes_on_the_results": {"doubts": ["The grains are distorted even in their middles (an atom's neighbours lie up to 0.13 Å from their places), so the two boundaries interact. ", "Its other forms may differ from it only in their grains' thickness.", "In r²SCAN the cleaved cell is spin-polarised."]}, "run_times": ["search for the boundary's low forms, on the learned potential NEP89 (in LAMMPS) and the learned potential PET-MAD, 2 runs: 612 to 713 s each on 16 vCPUs (Intel Xeon).", "r²SCAN relaxation of the bulk, in our DFT code (2 atoms): 24 s on 16 vCPUs (AMD EPYC).", "r²SCAN relaxation of one form of the boundary, with single points of it and of the perfect crystal, in our DFT code, 5 runs (44 to 48 atoms): 289 to 649 s each on 16 vCPUs (AMD EPYC, Intel Xeon).", "r²SCAN single points of the bicrystal and the perfect crystal, in our DFT code, 3 runs (44 to 48 atoms): 1,648 to 2,325 s each on 16 vCPUs (Intel Xeon).", "search for the weakest cut, on the learned potential PET-MAD (48 atoms): 44 s on 16 vCPUs (AMD EPYC).", "r²SCAN relaxation and single point of the cleaved cell, in our DFT code, 3 runs (26 to 48 atoms): 2,089 to 8,052 s each on 16 vCPUs (AMD EPYC).", "PBEsol relaxation of the bulk, in our DFT code (2 atoms): 19 s on 16 vCPUs (AMD EPYC).", "PBEsol single points of the bicrystal and the perfect crystal, in our DFT code (48 atoms): 830 s on 16 vCPUs (AMD EPYC).", "PBEsol single point of the cleaved cell, in our DFT code (48 atoms): 755 s on 16 vCPUs (Intel Xeon).", "RPBE relaxation of the bulk, in our DFT code (2 atoms): 31 s on 16 vCPUs (Intel Xeon).", "RPBE single points of the bicrystal and the perfect crystal, in our DFT code (48 atoms): 1,028 s on 16 vCPUs (AMD EPYC).", "RPBE single point of the cleaved cell, in our DFT code (48 atoms): 2,253 s on 16 vCPUs (Intel Xeon).", "search for the perfect crystal's weakest flat cut, on the learned potential PET-MAD (26 atoms): 24 s on 8 vCPUs (AMD EPYC)."]}